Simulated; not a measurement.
{"formula": "KNaFeO3", "space_group": "C2/c", "property": "altermagnetism and spin splitting", "method": {"name": "r²SCAN+U (U = 2.5 eV on Fe)", "program": "dft", "known_error": "Its classing of a given order agreed with a second analysis for all 137 antiferromagnets in our tests, so it is as sure as the calculated order and structure."}, "notes": ["The remaining notes are on the crystal's structure and ground state.", "In our tests on oxides, the gap in r²SCAN with a U missed measured ones by 0.5 eV on average, and was about as often too wide as too narrow.", "r²SCAN+U can choose the wrong magnetic order, or give one to a crystal that really has none."], "values": {"is_altermagnet": false, "largest_spin_moment_within_a_sphere_μB": 3.1}, "structure": {"cell": {"a": 5.597, "b": 11.121, "c": 5.267, "beta": 98.49}, "sites": [["K", "4e", 0, 0.2438, 0.25], ["Na", "4e", 0, 0.919, 0.25], ["Fe", "4e", 0, 0.5558, 0.25], ["O", "4e", 0, 0.7142, 0.25], ["O", "8f", 0.2101, 0.4605, 0.51]], "relaxed_in": "r²SCAN+U (U = 2.5 eV on Fe)", "starting_structure": "a calculated one from the Alexandria database"}, "ground_state": {"method": "r²SCAN+U", "program": "dft", "energy_above_hull_meV_per_atom": 0, "magnetic_order": "antiferromagnetic"}, "notes_on_the_results": {"notes": ["In the calculated order, spins are opposed in all of the Fe–Fe pairs at 2.91 Å. The real crystal's pattern can be another.", "It isn't an altermagnet, since an inversion takes one spin's atoms to the other's, which makes the two spins' bands the same at every k-point. None of the orders that were searched is one."]}}